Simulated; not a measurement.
{"formula": "Zr2TiAl", "space_group": "Fm-3m", "property": "surface energy and work function", "of": {"face": "(1 1 1)", "termination": "half a plane of Ti, with Zr at 0.99 Å beneath it as cut"}, "method": {"name": "r²SCAN on a slab", "program": "dft", "known_error": "In our r²SCAN tests on four faces of Fe and Ni, work functions were 0.25 to 1.0 eV too low, and Fe's mean surface energy matched measurement; other magnets' are untested."}, "notes": ["The slab was started in the crystal's magnetic order, and no other was tried at the face.", "The surface stress is rough: in our test on one face of a metal, it went from 0.8 to 1.9 N/m with the mesh and the thickness.", "The moments are sizes, for each element's outermost atoms, however deep those lie. Each is within a sphere whose radius is about 0.4 of its atom's shortest bond, so a change in that bond at the face changes the value by that alone.", "The cut leaves half of one plane on each side, and a face that ends in a whole plane can have very different values.", "The cut breaks 19.7 Zr–Ti (2.97 Å), 14.7 Ti–Al (3.43 Å), 14.7 Zr–Zr (3.43 Å) and 9.8 Zr–Al (2.97 Å) bonds per nm², for the two new faces together.", "The slab is bare and stoichiometric. A learned potential (PET-OMat) chose its cut and starting positions, from which r²SCAN relaxed it, with its middle held. A reconstruction may have been missed, and no other thickness was tried.", "The remaining notes are on the crystal's structure and ground state.", "A real form can lie above another if it is made at high pressure or temperature. DFT can also misrank two forms, as r²SCAN puts rutile above anatase, and hcp Co above bcc.", "r²SCAN can give a metal moments that are too large, or that the real one lacks, and can choose the wrong order."], "caution": "The crystal's structure or ground state is in some doubt; see the notes after the results.", "structure": {"cell": {"a": 6.855}, "sites": [["Zr", "8c", 0.25, 0.25, 0.25], ["Ti", "4a", 0, 0, 0], ["Al", "4b", 0.5, 0.5, 0.5]], "relaxed_in": "r²SCAN", "starting_structure": "a calculated one from the Materials Project", "slab": {"atoms": 24, "thickness_A": 11.9, "surface_cell": {"a": 4.85, "b": 8.4, "gamma": 90.0}}}, "values": {"surface_energy_J_per_m2": 1.94, "work_function_eV": 3.34, "tensile_surface_stress_averaged_over_directions_N_per_m": 1.9, "outer_atoms_move_out_from_slab_middle_A": {"Ti": -0.26}, "moment_within_spheres_of_topmost_atoms_μB": {"Ti": 1.59}, "their_moment_within_spheres_in_the_crystal_μB": {"Ti": 1.61}}, "ground_state": {"method": "r²SCAN", "program": "dft", "energy_above_hull_meV_per_atom": 69, "magnetic_order": "ferromagnetic"}, "notes_on_the_results": {"notes": ["Another cut of this face gives 1.96 J/m², as the mean of its two sides.", "Another cut of this face gives 1.93 J/m².", "The remaining notes are on the crystal's structure and ground state.", "Another structure of this formula, one from Alexandria in space group P4/mmm, lies 39 meV per atom below the crystal."]}, "run_times": {"this_property": ["The learned potential PET-OMat, first guess at the structure, which DFT may not use (4 atoms): 7 s on 4 vCPUs (Intel Xeon).", "The learned potential PET-OMat, screening and relaxations of candidate slabs, 3 runs (at most 96 atoms): from 20 s (1 face) to 72 s (8 faces) on 16 vCPUs, summing to 2.0 min.", "r²SCAN relaxation in a fixed cell, 5 runs (spin-polarised, cell with vacuum): from 34 s (12 atoms, 64 k-points, 4 steps) to 2.7 min (24 atoms, 40 k-points, 7 steps) on 16 vCPUs (Intel Xeon), summing to 8.4 min.", "r²SCAN single point, 6 runs (spin-polarised): from 36 s (12 atoms, 144 k-points, cell with vacuum) to 2.6 min (24 atoms, 84 k-points, cell with vacuum) on 16 vCPUs (Intel Xeon), summing to 8.8 min.", "r²SCAN single point, 3 runs (4 atoms, spin-polarised): from 1.8 min (2,448 k-points) to 3.6 min (2,592 k-points) on 4 vCPUs (Intel Xeon), summing to 7.2 min.", "Together these used 5.6 vCPU-hours.", "These runs were for 5 cuts of its faces together."]}}